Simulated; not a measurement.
{"formula": "RhSF", "space_group": "P3m1", "property": "point defect", "of": {"defect": "Cl on F's site"}, "method": {"name": "HSE06 supercell at one k-point, with the atoms held where r²SCAN+rVV10 left them after a search in PBEsol, and corrected for its size", "program": "VASP 6.6.1, with our DFT code for the band gap and the permittivities, and pydefect 0.10.1 for the correction"}, "notes": ["Charges from +2 to −2 were calculated, in a supercell of 54 atoms whose images lie 9.8 Å apart. There, at one mean-value k-point, away from Γ, VASP relaxed 15 defect structures with PBEsol, and then, with r²SCAN+rVV10, the best at each charge that the defect held. A relaxation stops, often at its first step in the second functional, once it is predicted to gain under 4 meV more in the first or 8 meV in the second, and that gain is counted. One that runs out of steps may have up to 50 meV left. The size correction (after Kumagai and Oba) uses a static permittivity of 5.0 to 17.5 by axis.", "VASP then ran HSE06 on one of the defect's structures and on the perfect cell, with the atoms held. Those are the states that were stable in r²SCAN or might become so, and the hybrid hasn't tested any other charge. The valence-band top is the perfect cell's highest level, moved by r²SCAN's step from its k-point to the true top, and the gap of 2.0 eV is HSE06's by our DFT code.", "An electron that might trap itself beside it wasn't sought. Only the nearest neighbours are listed, so longer bonds may be left out.", "The remaining notes are on the crystal's structure and ground state.", "In our tests on compounds of Rh, Ir, Pd, Pt or Au with oxygen or a halogen, the gap in r²SCAN+rVV10 was typically 30 to 50% narrower than HSE06's, which may itself be too wide."], "structure": {"cell": {"a": 3.276, "c": 4.817}, "sites": [["Rh", "1a", 0, 0, 0], ["S", "1b", "1/3", "2/3", 0.2467], ["F", "1c", "2/3", "1/3", 0.7524]], "relaxed_in": "r²SCAN+rVV10", "starting_structure": "a guess, made by putting other elements into another crystal's structure, and relaxing or resizing it with learned potentials"}, "values": {"host_band_gap_eV": 2.05, "stable_charges": [0], "transition_levels": []}, "ground_state": {"method": "r²SCAN+rVV10", "program": "our DFT code", "energy_above_hull_meV_per_atom": 0, "magnetic_order": "none"}, "notes_on_the_results": {"notes": ["The defect is neutral at every Fermi level, with no level found in the gap. No positive state was found to be stable in the gap. No negative state was found to be stable in the gap.", "Counting from the valence-band top, the study from r²SCAN+rVV10's energies, in the same gap, has no level in the gap.", "At a charge of 0, it has 3 Rh at 2.46 Å and 3 S at 2.97 Å, where F had 3 Rh at 2.24 Å and 3 S at 3.08 Å."], "on_the_method": {"known_error": "This sort of defect wasn't checked systematically, but donors' levels deeper than 0.1 eV were 0.3 eV from measured ones on average, and anion vacancies' 0.5 eV."}}, "run_times": {"this_property": ["Our DFT code, r²SCAN single point, 2 runs (3 atoms): 3 s (972 k-points) and 4 s (240 k-points) on 4 vCPUs.", "Our DFT code, r²SCAN single point with band energies, 3 runs (3 atoms, 240 k-points): from 3 s (bands at 17 k-points) to 6 s (bands at 193 k-points) on 4 vCPUs (AMD EPYC), summing to 13 s.", "Our DFT code, HSE06 single point with band energies (3 atoms, 384 k-points, bands at 3 k-points): 14 s on 16 vCPUs (Intel Xeon).", "Our DFT code, r²SCAN single point with band energies (3 atoms, 450 k-points, bands at 4 k-points): 7 s on 4 vCPUs (Intel Xeon).", "Our DFT code, r²SCAN DFPT Γ-point phonons, permittivity and Born charges with their ground state (3 atoms, 384 k-points, further k-points of its own for the field's response): 19 s on 4 vCPUs (Intel Xeon).", "pydefect, finite-size charge corrections, 12 runs: 2 to 3 s each on 4 vCPUs, summing to 26 s.", "Its runs, timed or not, include those on the perfect crystal, and the semilocal search for the defect's structures."]}}